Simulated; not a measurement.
{"formula": "Sr2NiAuSn4", "space_group": "Amm2", "property": "Mössbauer parameters", "of": {"nucleus": "119Sn"}, "method": {"name": "r²SCAN", "program": "dft", "known_error": "In our tests its isomer shifts missed 27 measured ones by 0.12 mm/s on average, and its splittings were typically a quarter off, and too large for tin(II)."}, "notes": ["The parameters are for atoms at rest. Velocities are for the γ ray of 23.87 keV. The splitting has the sign of eQVzz, for the excited level's tabulated quadrupole moment Q of −132 mb (Stone, IAEA, INDC(NDS)-0833, 2021). A site's number counts its element's sites in the structure's order.", "The isomer shift is against CaSnO₃ or SnO₂, from the density at the nucleus by a straight line that is fitted to the measured shifts of 27 sites. How well it ranks similar crystals hasn't been tested.", "Spin–orbit coupling is left out, which can move the gradients at and beside Au and Sn. In our tests it moved some heavy elements' by next to nothing, and Bi's in Bi₂Se₃ by over half."], "structure": {"cell": {"a": 4.563, "b": 4.648, "c": 19.539}, "sites": [["Sr", "2a", 0, 0, 0], ["Sr", "2b", 0.5, 0, 0.2177], ["Ni", "2a", 0, 0, 0.791], ["Au", "2b", 0.5, 0, 0.438], ["Sn", "2a", 0, 0, 0.3531], ["Sn", "2a", 0, 0, 0.6614], ["Sn", "2b", 0.5, 0, 0.575], ["Sn", "2b", 0.5, 0, 0.8531]], "relaxed_in": "r²SCAN", "starting_structure": "a calculated one from the Open Quantum Materials Database"}, "values": {"sites": {"Sn1": {"isomer_shift_mm_per_s": 1.95, "quadrupole_splitting_mm_per_s": -1.35, "Vzz_1e21_V_per_m2": 15.0, "asymmetry": 0.74, "Vzz_axis": "along a"}, "Sn2": {"isomer_shift_mm_per_s": 2.02, "quadrupole_splitting_mm_per_s": -0.67, "Vzz_1e21_V_per_m2": 7.82, "asymmetry": 0.41, "Vzz_axis": "along a"}, "Sn3": {"isomer_shift_mm_per_s": 1.93, "quadrupole_splitting_mm_per_s": -0.54, "Vzz_1e21_V_per_m2": 6.36, "asymmetry": 0.36, "Vzz_axis": "along a"}, "Sn4": {"isomer_shift_mm_per_s": 1.97, "quadrupole_splitting_mm_per_s": -1.51, "Vzz_1e21_V_per_m2": 17.8, "asymmetry": 0.37, "Vzz_axis": "along b"}}, "mean_isomer_shift_mm_per_s": 1.97}, "ground_state": {"method": "r²SCAN", "program": "dft", "energy_above_hull_meV_per_atom": 15, "magnetic_order": "none"}, "notes_on_the_results": {"notes": ["By Löwdin's projections, Sn1's valence shell holds 1.44 s and 2.83 p electrons, of which the p orbital along the axis of Vzz holds 0.83 electrons, and the two across it 1.00 each on average; Sn2's valence shell holds 1.36 s and 2.86 p electrons, of which the p orbital along the axis of Vzz holds 0.85 electrons, and the two across it 1.01 each on average; Sn4's valence shell holds 1.45 s and 2.83 p electrons, of which the p orbital along the axis of Vzz holds 0.81 electrons, and the two across it 1.01 each on average. These counts move charge from anions to cations, so they compare only between sites with like neighbours, and to about 0.03 electron. In our tests an imbalance of under 0.2 electron followed the gradient poorly. In a few test crystals an s electron was worth about +3.6 mm/s of shift, and a p electron −0.4."]}, "run_times": {"this_property": ["r²SCAN single point with electric field gradients, 2 runs (8 atoms): 24 s (896 k-points) and 45 s (1,872 k-points) on 16 vCPUs (AMD EPYC).", "r²SCAN single point (8 atoms, 448 k-points): 61 s on 4 vCPUs (AMD EPYC).", "Together these used 22 vCPU-minutes."]}}